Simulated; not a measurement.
{"formula": "FePd3Pt2", "space_group": "P2_1/m", "property": "magnetocrystalline anisotropy and orbital moments", "method": {"name": "r²SCAN with spin–orbit coupling, in the projected form, by second variation, summed by tetrahedra", "program": "dft", "known_error": "On 20 ferromagnetic metals in our tests, given their measured structures and orders, it had the measured easy direction for 16 and the anisotropy constant within a factor of two for 10, but another order can reverse its sign. r²SCAN has no unique form for spins that can tilt. On 60 random magnets with small cells, in the DFT code but with smearing, older PAW data and coarser k-meshes, the spin–orbit part in its multicollinear form, which we trust less, differed from the projected form's by a median of 21%, and had the other sign for 6. In the projected form, second variation came within 10% of self-consistent runs for 56 of the 58 of those that had both."}, "notes": ["The anisotropy field is 2K/M, the magnetic hardness is √(K/μ₀M²), and the bound on the energy product is for a coercivity as large as that field.", "With so heavy an element, second variation can be a third off a self-consistent result.", "The anisotropy is for 0 K, and includes the dipolar energy. We haven't tested the orbital moments against measurements.", "An element's sites are numbered as they come in the structure.", "The remaining notes are on the crystal's structure and ground state.", "r²SCAN puts the magnetic metals Cr, Fe and Co too low in energy beside many of their compounds, so one that has been made can seem unstable, most of all where that element is among its competing phases.", "r²SCAN can give a metal moments that are too large, or that the real one lacks, and can choose the wrong order."], "values": {"anisotropy_constant_MJ_per_m3": 1.41, "anisotropy_energy_meV_per_magnetic_atom": 0.78, "easy_axis": "[0.47 0 1]", "hard_axis": "b", "direction_is_clear_of_the_k_point_error": true, "anisotropy_field_T": 5.4, "magnetic_hardness_parameter": 2.02, "bound_on_the_energy_product_kJ_per_m3": 87, "spin_magnetisation_T": 0.66, "orbital_moments_μB": {"spins along [0.47 0 1]": {"Fe": 0.076, "Pd1": 0.036, "Pd2": 0.026, "Pd3": 0.025, "Pt1": 0.09, "Pt2": 0.082}, "spins along [1 0 −0.40]": {"Fe": 0.065, "Pd1": 0.021, "Pd2": 0.019, "Pd3": 0.024, "Pt1": 0.077, "Pt2": 0.09}}}, "structure": {"cell": {"a": 7.701, "b": 2.754, "c": 8.319, "beta": 89.96}, "sites": [["Fe", "2e", 0.1271, 0.25, 0.2485], ["Pd", "2e", 0.1184, 0.25, 0.916], ["Pd", "2e", 0.6262, 0.25, 0.2509], ["Pd", "2e", 0.6347, 0.25, 0.5845], ["Pt", "2e", 0.1153, 0.25, 0.589], ["Pt", "2e", 0.6325, 0.25, 0.9109]], "relaxed_in": "r²SCAN", "starting_structure": "a calculated one from the Alexandria database"}, "ground_state": {"method": "r²SCAN", "program": "dft", "energy_above_hull_meV_per_atom": 28, "magnetic_order": "ferromagnetic"}, "notes_on_the_results": {"notes": ["Spin–orbit coupling is added to the collinear state by second variation. In r²SCAN the spin moments within atomic spheres are Fe 3.48, Pd1 0.34, Pd2 0.30, Pd3 0.32, Pt1 0.37, Pt2 0.34 μB. The magnetic atoms are taken to be those of Fe.", "The easiest direction is [0.47 0 1]. Spins along [1 0 −0.40] cost 0.78 meV per magnetic atom more, and along b, the hardest, 1.41. The barrier between the first two is K = 1.41 MJ/m³, to within about 0.19 from the k-points and how they are summed.", "In meV per magnetic atom, the energy along [1 0 −0.40] less that along [0.47 0 1] is made of +0.56 from spin–orbit coupling in second variation with smearing, +0.21 from removing the smearing and +0.01 from the dipolar fields between the atoms (without a sample's shape). Half the change in each element's spin–orbit energy is Fe +0.74, Pd +0.19, Pt −0.31. That splits what two elements cause together equally between them, and would add up to the first part if second order were exact.", "Orbital moments are means over a site's atoms, projected on orthogonalised (Löwdin) atomic orbitals, in second variation, and positive where parallel to the atom's spin.", "The dipolar part is summed over the spin density of the run without spin–orbit coupling. It leaves out each atom's field on itself, taking an atom to be all the points that lie nearest to it.", "In its projected form, r²SCAN sees the spin density only along the direction that is being tested, so a tilt of the spins away from that direction has no exchange field.", "The finest k-mesh has 7,290 points. The directions' energies are summed on it by tetrahedra, which have no smearing but converge more slowly with the k-mesh. The density, the spin and orbital moments and the elements' shares have a Gaussian smearing of 0.1 eV. The PAW data and the cutoff, of 627 eV, are the defaults of the DFT code.", "The remaining notes are on the crystal's structure and ground state.", "The crystal lies 28 meV per atom above another structure of this formula, one built by analogy with a form of Pd₃Pt₂Sb, in space group Cmmm."]}, "run_times": {"this_property": ["r²SCAN single point (12 atoms, 270 k-points, spin-polarised): 65 s on 8 vCPUs (Intel Xeon).", "NumPy and SciPy, dipolar sum over the spin density: 7 s on 8 vCPUs (Intel Xeon).", "r²SCAN single point with force-theorem magnetic anisotropy, continued from the converged state, 2 runs (12 atoms, 270 k-points, spin-polarised): 16 min (2,160-point k-mesh for the non-self-consistent bands) and 25 min (7,290-point k-mesh for the non-self-consistent bands) on 8 vCPUs (Intel Xeon).", "Together these used 5.6 vCPU-hours."]}}